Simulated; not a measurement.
{"formula": "PrCoGe3", "space_group": "I4mm", "property": "orbital make-up of the electronic states", "method": {"name": "r²SCAN, with Löwdin's projections of the states", "program": "our DFT code", "known_error": "In our tests on 61 crystals, our DFT code and VASP agreed within 0.05 eV on a centre and 1 point on a share nine times in ten, but another choice of orbitals often changes a share by 10 to 60% of itself, and typically moves a centre by 0.1 eV, or by 0.3 for an early metal's d and 0.7 for a metal's p."}, "notes": ["Our DFT code projects the states on free atoms' orbitals, made orthogonal by Löwdin's method, and our own script averages over energy, so counts and shares are approximate.", "A shell's centre is the mean energy of the middle 80% of its filled states, over all its element's atoms, and its marks are the means around their 10% and 90% points. Its count includes its share of the bonds, so a formally empty shell has one too.", "Energies are from the Fermi level, and states are counted down to −12 eV, or −17 for Pr 5d, Ge 4s and Ge 4p. A shell may have gaps between its marks, so its centre is a mean and needn't be a level. Weight in a distant band can pull a mark far out, and the centre too.", "Densities of states are of both spins, and are converged to about 5%, except beside narrow peaks and in dips. Those at the Fermi level are averaged over about 0.1 eV, so beside a steep edge they take in its tail.", "The rest of the states lies in shells that aren't named, such as most elements' outer s, or in no orbital, as between the atoms. Most metals' empty p shells aren't projected on, so their neighbours' counts and shares take in part of that weight.", "The d shell of Pr is wide enough to take in part of the neighbours' states, so its weight in the filled states and at the Fermi level can be too high.", "The remaining notes are on the crystal's structure and ground state.", "Pr is calculated as trivalent, with its 4f electrons held in the core, so their moment and levels are left out. Its PAW file is pslibrary's, regenerated with an added f projector that was set by agreement with VASP."], "caution": "The crystal's structure or ground state is in some doubt; see the notes after the results.", "structure": {"cell": {"a": 4.315, "c": 9.836}, "sites": [["Pr", "2a", 0, 0, 0], ["Co", "2a", 0, 0, 0.3337], ["Ge", "2a", 0, 0, 0.5655], ["Ge", "4b", 0, 0.5, 0.2416]], "relaxed_in": "r²SCAN", "starting_structure": "a calculated one from the Materials Project"}, "values": {"filled_shells": {"Pr 5d": {"electrons_per_atom": 2.3, "centre_eV": -3.25, "lower_mark_eV": -8.9, "upper_mark_eV": -0.9}, "Co 3d": {"electrons_per_atom": 8.0, "centre_eV": -1.94, "lower_mark_eV": -3.6, "upper_mark_eV": -0.9}, "Ge 4s": {"electrons_per_atom": 1.4, "centre_eV": -8.71, "lower_mark_eV": -11.5, "upper_mark_eV": -3.8}, "Ge 4p": {"electrons_per_atom": 2.7, "centre_eV": -3.54, "lower_mark_eV": -8.1, "upper_mark_eV": -1.2}}, "states_at_the_fermi_level_per_eV_per_atom": 0.34, "mean_states_per_eV_per_atom_in_ranges_from_the_fermi_level": {"−1.5 to 0 eV": 0.59, "−0.3 to 0 eV": 0.34, "0 to 0.3 eV": 0.33, "0 to 1.5 eV": 0.4}, "shares_at_the_fermi_level_percent": {"Ge 4p": 37, "Co 3d": 35, "Pr 5d": 15, "Ge 4s": 8, "the rest": 5}, "states_at_the_fermi_level_per_eV_per_atom_of_its_element": {"Pr 5d": 0.25, "Co 3d": 0.6, "Ge 4s": 0.045, "Ge 4p": 0.21}}, "ground_state": {"method": "r²SCAN", "program": "our DFT code", "energy_above_hull_meV_per_atom": 0, "magnetic_order_without_4f_moments": "none"}, "notes_on_the_results": {"notes": ["Within 1.5 eV of the Fermi level the density of states, per eV and atom and averaged over about 0.1 eV, is highest (1.39) at −1.25 eV. It stays above half of that from −1.43 to −1.07 eV. Within 1.5 eV of the Fermi level it is lowest (0.29) at +0.65 eV.", "The remaining notes are on the crystal's structure and ground state.", "Learned potentials relaxed some other structures of this formula and put them higher, and DFT didn't calculate them, so one may still be lower."]}, "run_times": {"this_property": ["Our DFT code, r²SCAN single point with density of states (5 atoms, 9×9×9 k-mesh, 17×17×17 k-mesh for the density of states): 56 s on 4 vCPUs (AMD EPYC)."]}}